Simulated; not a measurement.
{"material": "amorphous SiO₂/largely crystalline HfO₂ with an oxide layer of 50% Ho and 50% Tl", "family": "dipole layers between amorphous silica and largely crystalline hafnia", "design": {"dopant": "Ho", "codopant": "Tl", "share": 50}, "added_cations_1e14_per_cm2": {"Ho": 3.63, "Tl": 3.63}, "method": "Learned potentials made this structure. NEP89 quenched the two films, and PET-MAD relaxed them, and then, with every mass set to 25 u, melted the middle of the stack at 5000 K, held it at 3200 K for 4.5 ps, cooled it to 1400 K in 9 ps and then to 100 K, and relaxed it. r²SCAN in our DFT code at 500 eV (PAW, Γ point, dipole correction) then relaxed it for up to 12 steps, towards 0.12 eV/Å. Atoms tagged 0 stayed where the potentials put them, and those tagged 2 moved as one body. The undoped stacks' and crystalline oxides' values were calculated beforehand in our DFT code, with the same PAW files. A threshold shift is the vacuum step of a blank, which is the same stack with a layer of HfO₂, less this stack's. The learned potential is poor for open 4f shells, so it melted Y in place of Ho, and only the DFT relaxation tells the two apart. There Ho is trivalent, with its 4f electrons held in the core, so their levels are left out of the gap.", "check_against_measurements": "This method missed its check: for six elements, differences between mean shifts were 0.32 V off, where 0.25 was allowed and predicting no change gives 0.44. That supports a large change's direction, and not its size. The other quantities are unchecked. No measured shift was compared for Ho. No measured shift was compared for Tl.", "limits": "There is no silicon channel, gate metal or fixed charge, and the layer was put at the interface by hand. The potentials have no explicit long-range electrostatics. PET-MAD's energies favour large dipoles more than r²SCAN's do, so it probably exaggerates differences between layers. The slab's free faces can set its gap. The melt's height is fixed by an assumed volume for each oxide, which the added thickness mostly repeats.", "note": "This is one small glass. Its step scatters from glass to glass by 0.6 to 1.2 V, depending on the layer, so only the mean of many is a prediction. A state's shares are as our DFT code divides it among the atoms, and another division would give other shares.", "caution": "Some of these results are doubtful; see the notes after them.", "zero_of_the_shifts": "The blank only adds HfO₂ to HfO₂, which should shift nothing, yet its vacuum step lies 0.26 ± 0.05 V from that of the stack with no layer, for an unknown cause. So the zero of these shifts is unsure by about that much, and those from the blank were mostly more negative than the measured ones.", "threshold_shift_of_all_cells_V": {"mean": -0.807, "standard_error": 0.076, "cells": 126, "mean_from_the_stack_with_no_layer": -0.536}, "r2SCAN": {"vacuum_step_hafnia_less_silica_eV": -0.938, "slab_gap_eV": 3.792, "highest_filled_state_shares": {"O": 0.58, "Si": 0.01, "Hf": 0.02, "Ho": 0.02, "Tl": 0.38}, "lowest_empty_state_shares": {"O": 0.38, "Si": 0.02, "Hf": 0.07, "Ho": 0.07, "Tl": 0.46}, "threshold_shift_V": -0.739, "largest_force_left_eV_per_angstrom": 0.534, "dopants": {"Ho": {"effective_coordination_number": 5.31, "oxygen_bond_angstrom": 2.246, "share_of_its_oxygens_on_Si": 0.44, "share_of_its_oxygens_on_Hf": 0.56}, "Tl": {"effective_coordination_number": 2.49, "oxygen_bond_angstrom": 2.532, "share_of_its_oxygens_on_Si": 0.73, "share_of_its_oxygens_on_Hf": 0.18}}, "Si_O_Si_bridges": 44, "oxygens_on_one_Si": 8, "O_O_bonds": 0}, "structure_from_the_learned_potentials": {"cell_angstrom": [10.5, 10.5, 29.0], "elements": "O O O O Si O O Si Si Si O O Si O O O O Si Si O O O O O Si Si O Si O O O O O Si Si Si O Si Si Si Si O O O O O O Si O O O O O O O O O O Si Si Si O O Si O O Si O O O Si O O O Hf O O Hf O O O Hf O O Hf O Hf Hf O O O O Hf Hf Hf O O O Hf Hf O O O O O O O Hf Hf Hf Hf O O Hf Hf O O O O Hf O O Hf Hf O Hf O Hf O O O Hf O O O O O O Hf O O O O O O Ho O O O Tl O Ho Ho O O O Ho Tl Tl Tl", "tags": "0100101111100111011011101001101010000000011100100110101000010000011011102121121212222122211211122112222222111111122211111211211212121212222212111111111111111111", "positions_angstrom": [[6.782, 2.084, 7.4], [7.164, 9.335, 12.765], [2.41, 1.189, 8.197], [6.141, 0.869, 5.16], [9.974, 6.716, 14.362], [6.708, 7.78, 6.429], [0.204, 5.658, 13.323], [10.236, 2.023, 10.921], [10.03, 5.007, 9.654], [8.53, 8.519, 12.398], [2.478, 4.927, 12.117], [4.824, 8.987, 5.281], [7.979, 6.825, 6.847], [4.784, 5.09, 13.277], [4.411, 5.437, 10.449], [8.538, 5.599, 9.97], [10.348, 5.186, 8.082], [2.273, 0.559, 9.677], [7.89, 7.114, 9.639], [9.706, 1.882, 7.803], [1.181, 1.337, 10.581], [1.908, 10.018, 13.448], [6.324, 7.153, 9.603], [5.014, 4.557, 7.597], [4.588, 2.16, 10.234], [10.426, 5.354, 6.467], [1.465, 5.712, 6.015], [1.246, 5.985, 12.058], [2.05, 9.467, 9.317], [2.702, 5.34, 8.292], [0.548, 5.845, 10.611], [10.083, 3.88, 5.91], [10.089, 3.468, 10.147], [9.359, 0.531, 8.637], [7.016, 2.098, 5.787], [4.957, 0.007, 5.888], [5.346, 5.989, 5.339], [6.513, 0.741, 8.257], [1.21, 9.049, 7.92], [5.143, 7.518, 5.948], [9.977, 2.309, 6.256], [8.502, 8.039, 10.867], [9.799, 2.232, 12.435], [9.975, 9.303, 12.58], [9.336, 6.486, 5.971], [7.905, 10.429, 8.276], [3.646, 0.845, 10.482], [2.366, 6.455, 7.166], [0.948, 1.643, 5.921], [4.641, 3.048, 11.641], [5.96, 1.406, 9.684], [7.331, 5.355, 7.036], [7.662, 9.651, 15.271], [8.602, 1.874, 5.447], [3.929, 3.262, 9.265], [1.222, 7.476, 7.711], [6.362, 3.542, 5.387], [3.753, 7.246, 6.812], [2.174, 0.802, 6.601], [0.961, 8.785, 13.167], [5.979, 4.816, 6.317], [10.334, 9.829, 8.196], [5.356, 10.391, 7.486], [4.13, 4.898, 8.914], [1.809, 9.721, 6.573], [9.347, 6.221, 15.749], [4.105, 4.626, 11.911], [3.577, 0.885, 5.781], [9.237, 0.959, 10.178], [1.609, 7.579, 12.238], [6.403, 9.674, 14.247], [8.545, 7.534, 8.166], [7.696, 5.581, 22.013], [6.005, 6.942, 20.082], [2.444, 6.7, 22.31], [2.423, 6.976, 20.151], [9.482, 4.23, 19.908], [9.446, 1.449, 22.311], [7.767, 9.722, 18.191], [7.694, 8.108, 21.821], [3.097, 2.837, 15.161], [4.194, 4.117, 23.41], [4.186, 2.86, 21.827], [5.945, 8.073, 23.773], [2.444, 1.452, 22.311], [5.892, 4.174, 19.859], [5.946, 6.699, 22.305], [4.194, 9.366, 23.408], [2.447, 5.266, 23.84], [7.725, 4.551, 18.14], [7.703, 1.702, 18.238], [0.692, 8.107, 21.824], [7.731, 8.331, 19.725], [2.309, 0.45, 18.192], [4.169, 3.008, 19.608], [5.948, 5.265, 23.833], [0.693, 2.858, 21.829], [0.654, 4.48, 18.014], [6.041, 0.38, 18.601], [5.946, 1.45, 22.31], [9.446, 2.822, 23.781], [2.442, 8.074, 23.779], [5.945, 0.014, 23.836], [2.446, 0.016, 23.837], [4.194, 0.335, 22.018], [7.694, 2.857, 21.826], [4.243, 4.365, 17.917], [9.474, 5.677, 18.458], [7.686, 3.134, 19.682], [0.734, 3.092, 19.654], [4.308, 8.339, 19.724], [4.132, 6.944, 18.282], [5.52, 8.38, 14.814], [0.695, 9.362, 23.408], [7.696, 9.362, 23.406], [9.446, 0.012, 23.838], [2.763, 6.092, 16.258], [2.591, 9.47, 19.559], [0.497, 7.981, 14.539], [9.424, 0.404, 18.63], [7.767, 7.059, 18.083], [7.696, 0.332, 22.019], [2.396, 5.72, 18.341], [5.938, 5.632, 18.386], [9.444, 8.071, 23.776], [0.744, 8.347, 19.675], [2.472, 4.223, 19.785], [7.697, 4.116, 23.406], [5.945, 1.704, 20.176], [9.444, 5.265, 23.835], [5.822, 6.064, 16.35], [0.696, 4.114, 23.413], [2.39, 1.702, 20.083], [5.944, 2.825, 23.778], [2.827, 10.189, 16.365], [0.696, 0.331, 22.018], [0.697, 5.58, 22.02], [2.444, 2.824, 23.783], [9.447, 6.698, 22.306], [4.186, 8.11, 21.824], [9.479, 1.709, 20.172], [4.194, 5.583, 22.018], [6.012, 9.53, 20.122], [0.642, 1.738, 18.093], [4.23, 1.467, 18.226], [3.344, 0.816, 14.552], [8.614, 7.289, 13.539], [9.416, 6.926, 20.116], [0.69, 6.973, 18.221], [7.812, 3.881, 12.251], [9.46, 9.471, 20.069], [3.907, 8.121, 16.329], [4.205, 4.684, 15.456], [0.544, 9.748, 18.136], [5.426, 0.433, 14.138], [4.885, 9.313, 17.902], [7.445, 7.507, 15.923], [0.743, 3.589, 15.565], [9.686, 0.797, 14.455], [4.82, 8.268, 10.984]]}, "structure_after_r2SCAN": {"cell_angstrom": [10.5, 10.5, 29.0], "elements": "O O O O Si O O Si Si Si O O Si O O O O Si Si O O O O O Si Si O Si O O O O O Si Si Si O Si Si Si Si O O O O O O Si O O O O O O O O O O Si Si Si O O Si O O Si O O O Si O O O Hf O O Hf O O O Hf O O Hf O Hf Hf O O O O Hf Hf Hf O O O Hf Hf O O O O O O O Hf Hf Hf Hf O O Hf Hf O O O O Hf O O Hf Hf O Hf O Hf O O O Hf O O O O O O Hf O O O O O O Ho O O O Tl O Ho Ho O O O Ho Tl Tl Tl", "tags": "0100101111100111011011101001101010000000011100100110101000010000011011102121121212222122211211122112222222111111122211111211211212121212222212111111111111111111", "positions_angstrom": [[6.782, 2.084, 7.4], [7.952, 9.665, 12.308], [2.41, 1.189, 8.197], [6.141, 0.869, 5.16], [10.597, 6.982, 14.144], [6.708, 7.78, 6.429], [0.598, 5.824, 13.101], [10.314, 1.983, 10.93], [10.183, 4.957, 9.66], [9.245, 8.749, 12.111], [2.841, 4.938, 12.058], [4.824, 8.987, 5.281], [7.979, 6.825, 6.847], [5.35, 5.269, 12.9], [4.639, 5.514, 10.307], [8.747, 5.612, 10.055], [10.348, 5.186, 8.082], [2.328, 0.545, 9.673], [8.201, 7.162, 9.733], [9.706, 1.882, 7.803], [1.262, 1.329, 10.59], [2.703, 10.024, 12.938], [6.692, 7.344, 10.068], [5.014, 4.557, 7.597], [4.651, 2.172, 10.203], [10.426, 5.354, 6.467], [1.465, 5.712, 6.015], [1.64, 6.01, 11.837], [2.081, 9.464, 9.3], [2.702, 5.34, 8.292], [0.872, 5.715, 10.462], [10.083, 3.88, 5.91], [10.175, 3.429, 10.166], [9.359, 0.531, 8.637], [7.016, 2.098, 5.787], [4.957, 0.007, 5.888], [5.346, 5.989, 5.339], [6.513, 0.741, 8.257], [1.21, 9.049, 7.92], [5.143, 7.518, 5.948], [9.977, 2.309, 6.256], [9.235, 8.043, 10.68], [9.931, 2.184, 12.458], [10.705, 9.475, 12.241], [9.336, 6.486, 5.971], [7.905, 10.429, 8.276], [3.711, 0.866, 10.463], [2.366, 6.455, 7.166], [0.948, 1.643, 5.921], [4.842, 3.071, 11.579], [6.003, 1.42, 9.663], [7.331, 5.355, 7.036], [8.113, 10.317, 14.849], [8.602, 1.874, 5.447], [3.905, 3.281, 9.3], [1.222, 7.476, 7.711], [6.362, 3.542, 5.387], [3.753, 7.246, 6.812], [2.174, 0.802, 6.601], [1.654, 8.87, 12.78], [5.979, 4.816, 6.317], [10.334, 9.829, 8.196], [5.356, 10.391, 7.486], [4.13, 4.898, 8.914], [1.809, 9.721, 6.573], [10.07, 6.505, 15.552], [4.443, 4.69, 11.752], [3.577, 0.885, 5.781], [9.3, 0.944, 10.183], [2.121, 7.57, 11.861], [7.048, 10.065, 13.645], [8.545, 7.534, 8.166], [8.701, 5.676, 21.262], [6.947, 7.048, 19.413], [3.45, 6.795, 21.559], [3.37, 7.082, 19.442], [10.432, 4.336, 19.146], [10.452, 1.543, 21.56], [8.86, 9.714, 17.346], [8.699, 8.202, 21.07], [3.845, 2.953, 14.686], [5.2, 4.211, 22.659], [5.191, 2.955, 21.076], [6.95, 8.168, 23.022], [3.449, 1.546, 21.56], [6.886, 4.275, 19.174], [6.952, 6.794, 21.554], [5.199, 9.46, 22.657], [3.452, 5.361, 23.089], [8.657, 4.614, 17.38], [8.722, 1.756, 17.462], [1.697, 8.201, 21.073], [8.752, 8.465, 19.035], [3.296, 0.579, 17.466], [5.193, 3.066, 18.878], [6.953, 5.36, 23.082], [1.698, 2.952, 21.078], [1.609, 4.601, 17.308], [7.082, 0.464, 17.73], [6.951, 1.544, 21.559], [10.451, 2.916, 23.03], [3.447, 8.168, 23.028], [6.95, 0.108, 23.085], [3.451, 0.11, 23.086], [5.199, 0.429, 21.267], [8.699, 2.952, 21.075], [5.264, 4.411, 17.234], [10.397, 5.815, 17.682], [8.668, 3.218, 18.925], [1.692, 3.21, 18.918], [5.364, 8.441, 18.998], [5.063, 7.021, 17.618], [6.289, 8.696, 14.165], [1.7, 9.457, 22.657], [8.701, 9.456, 22.656], [10.451, 0.106, 23.087], [3.664, 6.152, 15.634], [3.673, 9.543, 18.73], [1.236, 8.143, 14.205], [10.454, 0.506, 17.862], [8.597, 7.118, 17.542], [8.701, 0.427, 21.268], [3.326, 5.828, 17.697], [6.922, 5.751, 17.71], [10.449, 8.165, 23.025], [1.748, 8.451, 18.942], [3.465, 4.292, 19.062], [8.702, 4.21, 22.655], [6.971, 1.785, 19.381], [10.449, 5.359, 23.084], [6.686, 6.363, 15.708], [1.701, 4.208, 22.662], [3.404, 1.78, 19.32], [6.949, 2.919, 23.027], [3.852, 10.278, 15.684], [1.701, 0.425, 21.267], [1.702, 5.674, 21.268], [3.449, 2.919, 23.032], [10.452, 6.793, 21.555], [5.192, 8.204, 21.073], [10.478, 1.816, 19.414], [5.199, 5.678, 21.268], [7.031, 9.672, 19.312], [1.63, 1.861, 17.346], [5.271, 1.488, 17.469], [4.031, 0.991, 13.886], [9.25, 7.702, 13.435], [10.428, 7.06, 19.366], [1.67, 7.095, 17.497], [8.134, 4.103, 12.38], [10.465, 9.61, 19.332], [4.78, 8.168, 15.642], [5.082, 4.723, 15.017], [1.579, 9.855, 17.421], [6.026, 0.74, 13.271], [6.176, 9.196, 17.007], [8.089, 8.139, 15.646], [1.562, 3.629, 14.952], [10.288, 0.86, 14.424], [5.117, 8.405, 11.291]]}, "notes_on_the_results": {"known_limit": "Where our DFT code holds a lanthanide's 4f shell in the core, it uses pslibrary's PAW files with an added f projector. That projector was set by agreement with VASP, so a repeat in VASP isn't wholly independent. "}, "run_times": ["melt and quench of 2 cells with the learned potential PET-MAD, 64 runs (160 atoms): 2,707 to 10,926 s each on 4 vCPUs (AMD EPYC, Intel Xeon).", "r²SCAN relaxation in our DFT code, 126 runs (160 atoms): 123 to 1,698 s each on 16 vCPUs (AMD EPYC, Intel Xeon).", "HSE06 single point in our DFT code, 4 runs (160 atoms): 469 to 783 s each on 16 vCPUs (AMD EPYC, Intel Xeon)."]}